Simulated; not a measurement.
{"formula": "K4Ce3HfS8", "space_group": "R-3m", "property": "Bader charges", "method": {"name": "r²SCAN+rVV10, with Bader's analysis of the density", "program": "our DFT code", "known_error": "In our tests on over 100 crystals, our DFT code's and VASP's mean charges of an element differed by 0.01 e in the median, and by about 0.3 e at most, in perchlorates, where our DFT code's match a calculation with all the electrons."}, "notes": ["A Bader charge is not an oxidation state: in a salt it's usually smaller, and in an alloy it also counts how the atoms share the space.", "Our own script averages the atoms' charges, and gives any maximum of the density on a bond between two like atoms of a non-metal or metalloid to those atoms.", "Electrons between the atoms, as in an electride, count as an atom's unless the density has a maximum there.", "The values leave out spin–orbit coupling.", "The remaining notes are on the crystal's structure and ground state.", "r²SCAN leaves the 4f electron of trivalent Ce at the Fermi level, which can make an insulator a metal. A partly filled 4f shell has several states in r²SCAN, and a calculation can end in one that is up to 0.1 eV per atom above the lowest.", "r²SCAN+rVV10 can give a metal moments that are too large, or that the real one lacks, and can choose the wrong order."], "caution": "The crystal's structure or ground state is in some doubt; see the notes after the results.", "structure": {"cell": {"a": 8.164, "c": 21.871}, "sites": [["K", "3a", 0, 0, 0], ["K", "9e", 0.5, 0, 0], ["Ce", "9d", 0.5, 0, 0.5], ["Hf", "3b", 0, 0, 0.5], ["S", "6c", 0, 0, 0.2396], ["S", "18h", 0.1528, 0.8472, 0.5678]], "relaxed_in": "r²SCAN+rVV10", "starting_structure": "a calculated one from the Alexandria database"}, "values": {"mean_charges_e": {"K": 0.8, "Ce": 1.81, "Hf": 2.18, "S": -1.35}, "mean_basin_volumes_Å3": {"K": 20.9, "Ce": 20.8, "Hf": 13.4, "S": 32.7}}, "ground_state": {"method": "r²SCAN+rVV10", "program": "our DFT code", "energy_above_hull_meV_per_atom": 43, "magnetic_order": "ferrimagnetic", "kind_of_order_is_decided_in_this_method": false}, "notes_on_the_results": {"notes": ["The remaining notes are on the crystal's structure and ground state.", "The magnetic order is undecided, since the states that were compared may fill their orbitals differently.", "A further run with spin–orbit coupling ended with markedly other moments than the ground state's, which may or may not be the coupling's doing."]}, "run_times": {"this_property": ["Our DFT code, r²SCAN+rVV10 single point with Bader charges (16 atoms, 8×8×8 k-mesh, spin-polarised): 16 min on 32 vCPUs (Intel Xeon)."]}}